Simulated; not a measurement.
{"material": "amorphous Zr₅₄Al₄₆ oxynitride with 45% N", "family": "amorphous high-κ oxides", "design": {"base": "Zr", "second": "Al", "second_percent": 46, "third": null, "third_percent": 0, "fourth": null, "fourth_percent": 0, "nitrogen": 45}, "nominal_atomic_percent": {"Al": 18.81, "N": 26.59, "O": 32.5, "Zr": 22.09}, "method": "One cell of this glass, which learned potentials quenched from the melt and DFT then relaxed. One cell's values scatter about the glass's. Springs kept the hot anions from pairing. So fast a quench leaves more disorder than a real glass has, and the composition may really crystallise or unmix. VASP then calculated the cells in r²SCAN+rVV10 at one k-point, without spin. A cell counts as relaxed if no force is over 0.15 eV/Å. A learned potential proposes how the ions follow a strain or a field, and directions in which it slides are pinned. That can leave one cell's modulus a fifth too high. The moduli are Voigt's averages, an upper bound. Neighbours are counted within 1.32 times the cation's usual distance to its three nearest anions, and their means are over the cations. The mean bond length averages each kind of bond's median. The formation energy is from the elements' crystals and molecules, whose runs had their own cutoff and k-meshes, with no correction. The electrons' responses are plain r²SCAN's. The spectrum is of independent electrons on a finer mesh, with the empty bands raised by HSE06's shift. Tauc's line is fitted where α is 30,000 to 200,000 per cm, and no gap is given where it ends well below the cells' lowest transitions. The index is at 633 nm, from ε∞ in a finite field, with that spectrum's dispersion.", "check_against_measurements": {"summary": "Against measurements on dense films and bulk glasses of oxides and oxynitrides, this method's mean error, and its root-mean-square error in a change, were: density 1% low and 5% (45 cases); Young's modulus 18% low and 21% (29 cases); index 1% high and 3% (34 cases); dielectric constant κ 3% low and 37% (76 cases); Tauc gap 13% low and 23% (31 cases, and 1 with no value). Over amorphous materials of all sorts, they were 1% high and 2% for 50 bond lengths, and 1% high and 13% for 53 coordination numbers. No formation energy or thermal conductivity was compared.", "properties": {"density": {"bar": "met", "least_change_taken_as_resolved": "12%"}, "Young's modulus": {"bar": "missed, with an error in a change of 21% (23% among films), against a bar of 11% and 64% for predicting no change", "least_change_taken_as_resolved": "26%"}, "refractive index": {"bar": "missed, with an error in a change of 4.1% among films, against a bar of 3.5% and 19% for predicting no change", "least_change_taken_as_resolved": "7%"}, "dielectric constant κ": {"bar": "missed, with an error in a change of 37% (45% among films), against a bar of 15% and 90% for predicting no change", "least_change_taken_as_resolved": "57%"}, "Tauc gap": {"bar": "missed, with an error in a change of 23%, against a bar of 9% and 39% for predicting no change", "least_change_taken_as_resolved": "26%"}, "mean bond length": {"bar": "missed, with an error in a change of 2.7% among films, against a bar of 2% and 22% for predicting no change", "least_change_taken_as_resolved": "4%"}, "mean coordination number": {"bar": "missed, with an error in a change of 13% (15% among films), against a bar of 10% and 69% for predicting no change", "least_change_taken_as_resolved": "17%"}}}, "known_limit": "In the comparison with measurements, five of nine films with much La or Zr had a calculated κ of 1.6 to 1.8 times the measured one, though two of LaLuO₃ had a third too little. So a rise in κ that comes from adding either may not be real.", "atoms_in_the_cell": {"Al": 19, "N": 27, "O": 32, "Zr": 22}, "density_g_per_cm3": 4.631, "youngs_modulus_gpa": 157.477, "mean_coordination": 5.073, "mean_bond_length_angstrom": 2.037, "formation_energy_ev_per_atom": -2.524, "static_dielectric_constant": 19.42, "refractive_index": 2.29, "tauc_gap_ev": 3.593, "bulk_modulus_gpa": 136.946, "shear_modulus_gpa": 60.182, "electronic_dielectric_constant": 4.968, "hse06_gap_between_levels_at_gamma_ev": 3.836, "failures": [], "structure_from_the_learned_potential": {"cubic_cell_side_angstrom": 10.687, "positions_angstrom": {"Al": [[6.933, 9.746, 9.926], [9.19, 2.79, 2.556], [0.291, 3.548, 0.592], [6.26, 7.124, 1.166], [0.811, 5.373, 2.819], [6.394, 7.26, 3.956], [8.377, 5.19, 2.52], [0.834, 1.618, 7.654], [7.622, 9.79, 2.258], [3.171, 1.689, 2.254], [10.533, 5.946, 9.718], [3.68, 6.921, 2.855], [7.767, 7.045, 9.305], [10.035, 9.882, 8.472], [2.833, 9.767, 3.132], [2.029, 10.433, 0.044], [4.532, 8.173, 10.271], [0.748, 2.859, 4.566], [9.856, 7.079, 7.103]], "N": [[10.0, 1.844, 3.944], [2.866, 9.053, 6.88], [6.485, 8.015, 10.264], [0.596, 3.063, 6.523], [9.832, 9.699, 4.527], [3.209, 9.409, 9.731], [2.624, 5.429, 2.458], [7.246, 0.517, 3.381], [4.236, 0.308, 2.897], [3.803, 6.779, 9.326], [7.87, 2.746, 9.096], [7.841, 2.614, 1.206], [8.285, 7.8, 7.676], [10.09, 4.435, 2.029], [5.431, 2.625, 4.718], [3.027, 8.18, 3.979], [10.587, 0.165, 6.939], [9.385, 9.378, 1.921], [0.112, 7.263, 5.492], [7.131, 0.038, 6.201], [8.402, 10.581, 9.143], [5.797, 10.004, 8.472], [1.559, 9.72, 1.697], [5.016, 6.047, 3.986], [4.408, 7.242, 1.212], [0.028, 5.636, 7.908], [1.294, 6.821, 10.432]], "O": [[8.522, 4.971, 6.527], [2.778, 6.39, 6.883], [9.294, 7.121, 10.258], [6.854, 10.548, 0.811], [5.856, 8.586, 5.033], [0.221, 8.405, 7.874], [3.008, 4.112, 5.4], [4.004, 0.763, 6.065], [1.99, 3.828, 0.064], [9.95, 4.306, 10.02], [4.721, 4.483, 10.279], [7.151, 5.574, 1.298], [2.752, 1.312, 0.522], [7.976, 3.826, 3.566], [1.612, 10.525, 4.259], [5.524, 2.12, 10.607], [4.449, 2.953, 2.071], [6.933, 5.465, 9.146], [0.387, 9.983, 9.983], [5.711, 4.195, 6.797], [0.188, 7.041, 2.501], [2.422, 1.361, 8.447], [4.969, 1.845, 8.195], [5.458, 7.106, 7.099], [10.472, 2.05, 9.011], [2.079, 2.52, 3.366], [10.462, 1.881, 1.21], [3.439, 3.974, 8.137], [6.782, 8.213, 2.492], [0.592, 4.667, 4.421], [8.206, 2.403, 6.497], [8.043, 6.47, 3.851]], "Zr": [[4.172, 2.797, 6.471], [0.047, 0.111, 2.868], [2.997, 5.704, 0.307], [6.918, 1.191, 7.946], [4.969, 5.478, 8.281], [6.107, 1.544, 1.861], [3.921, 7.61, 5.705], [9.653, 7.782, 3.898], [5.547, 0.492, 4.658], [9.008, 1.514, 10.324], [9.497, 3.746, 7.881], [0.932, 9.325, 5.824], [6.798, 3.828, 10.51], [4.002, 4.197, 3.64], [8.967, 0.657, 5.413], [6.704, 8.791, 6.978], [1.284, 5.143, 6.28], [7.241, 3.872, 5.473], [3.647, 2.699, 9.82], [3.827, 10.545, 7.979], [2.201, 7.781, 8.582], [0.11, 8.361, 0.809]]}}, "structure_relaxed_by_dft": {"cubic_cell_side_angstrom": 10.693, "positions_angstrom": {"Al": [[6.952, 9.746, 9.933], [9.19, 2.808, 2.563], [0.289, 3.56, 0.605], [6.261, 7.127, 1.162], [0.812, 5.383, 2.826], [6.393, 7.267, 3.949], [8.382, 5.208, 2.528], [0.834, 1.626, 7.66], [7.633, 9.788, 2.253], [3.172, 1.699, 2.251], [10.54, 5.946, 9.727], [3.691, 6.928, 2.857], [7.769, 7.04, 9.312], [10.058, 9.904, 8.49], [2.833, 9.773, 3.134], [2.04, 10.436, 0.042], [4.532, 8.176, 10.279], [0.746, 2.865, 4.572], [9.859, 7.085, 7.111]], "N": [[9.994, 1.851, 3.95], [2.873, 9.056, 6.888], [6.484, 8.017, 10.259], [0.6, 3.068, 6.526], [9.855, 9.708, 4.531], [3.212, 9.404, 9.734], [2.626, 5.443, 2.465], [7.243, 0.499, 3.38], [4.239, 0.31, 2.891], [3.8, 6.782, 9.327], [7.866, 2.754, 9.105], [7.837, 2.629, 1.221], [8.28, 7.795, 7.678], [10.092, 4.454, 2.034], [5.441, 2.608, 4.711], [3.035, 8.187, 3.978], [10.596, 0.172, 6.942], [9.404, 9.399, 1.92], [0.119, 7.276, 5.503], [7.136, 0.031, 6.204], [8.419, 10.588, 9.154], [5.813, 10.022, 8.477], [1.57, 9.725, 1.697], [5.021, 6.049, 3.964], [4.408, 7.239, 1.209], [0.017, 5.638, 7.912], [1.301, 6.819, 10.434]], "O": [[8.516, 4.965, 6.537], [2.777, 6.388, 6.893], [9.301, 7.123, 10.252], [6.88, 10.557, 0.804], [5.856, 8.59, 5.031], [0.212, 8.416, 7.878], [3.013, 4.099, 5.387], [4.017, 0.744, 6.067], [1.984, 3.834, 0.072], [9.962, 4.304, 10.027], [4.713, 4.476, 10.264], [7.155, 5.581, 1.304], [2.754, 1.313, 0.524], [7.986, 3.843, 3.577], [1.61, 10.534, 4.255], [5.528, 2.106, 10.609], [4.448, 2.962, 2.064], [6.927, 5.473, 9.153], [0.409, 9.992, 9.989], [5.704, 4.201, 6.778], [0.195, 7.05, 2.508], [2.413, 1.354, 8.458], [4.958, 1.841, 8.194], [5.451, 7.109, 7.099], [10.462, 2.046, 9.002], [2.066, 2.518, 3.356], [10.456, 1.89, 1.214], [3.428, 3.964, 8.126], [6.782, 8.221, 2.487], [0.599, 4.674, 4.423], [8.22, 2.395, 6.518], [8.047, 6.485, 3.865]], "Zr": [[4.169, 2.79, 6.456], [0.06, 0.136, 2.859], [3.007, 5.708, 0.314], [6.92, 1.187, 7.957], [4.964, 5.468, 8.271], [6.113, 1.53, 1.869], [3.905, 7.634, 5.713], [9.672, 7.785, 3.913], [5.541, 0.464, 4.648], [9.006, 1.518, 10.34], [9.494, 3.747, 7.89], [0.922, 9.343, 5.835], [6.795, 3.831, 10.523], [4.008, 4.211, 3.63], [8.977, 0.644, 5.422], [6.696, 8.784, 6.99], [1.282, 5.138, 6.293], [7.251, 3.86, 5.478], [3.645, 2.692, 9.824], [3.832, 10.554, 8.001], [2.204, 7.781, 8.589], [0.125, 8.366, 0.819]]}}, "run_times": ["melt and quench on the learned potential PET-MAD-S 1.6 (with VASP's single points, to correct its pressure), 6 runs (98 to 100 atoms): 5,174 to 11,827 s each on 4 vCPUs (AMD EPYC).", "r²SCAN+rVV10 relaxation in VASP, 6 runs (98 to 100 atoms): 191 to 494 s each on 16 vCPUs (AMD EPYC, Intel Xeon).", "r²SCAN response to a field in VASP, 4 runs (98 to 100 atoms): 966 to 1,934 s each on 16 vCPUs (AMD EPYC).", "r²SCAN+rVV10 force constants in VASP, 4 runs (98 to 100 atoms): 424 to 688 s each on 16 vCPUs (AMD EPYC).", "r²SCAN+rVV10 elastic constants in VASP, 6 runs (98 to 100 atoms): 698 to 1,041 s each on 16 vCPUs (AMD EPYC).", "HSE06 levels in VASP, 4 runs (98 to 100 atoms): 141 to 228 s each on 16 vCPUs (AMD EPYC, Intel Xeon).", "r²SCAN optical spectrum in VASP, 4 runs (98 to 100 atoms): 498 to 698 s each on 16 vCPUs (AMD EPYC, Intel Xeon)."]}